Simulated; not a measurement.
{"formula": "CaLaFeSbO6", "space_group": "P1", "property": "surface energy and band edges", "of": {"face": "(0 0 1)", "terminations": ["1.5 O (out of 2 O), with FeSb at 0.41 Å, 2 O at 0.83 Å, O at 2.32 Å and CaLaO at 2.45 Å beneath it as cut", "0.5 O (out of 2 O), with O at 1.45 Å and CaLa at 1.56 Å beneath it as cut"]}, "method": {"name": "r²SCAN+U (U = 2.5 eV on Fe) on a slab", "program": "dft"}, "notes": ["Those differ slightly, which adds to the error of any difference between the runs, and can by itself fail a check.", "The cut shares one plane's atoms unevenly between the two sides, and a face that ends in a whole plane can have very different values.", "The cut breaks 9.5 Ca–O (2.41 to 2.91 Å), 7.9 La–O (2.40 to 2.87 Å), 4.7 Fe–O (2.17 to 2.19 Å) and 4.7 Sb–O (1.98 to 1.99 Å) bonds per nm², for the two new faces together.", "The slab's two sides differ, so its energy and stress are their means, and any pair of numbers is in the order of the terminations.", "With a U, the d or f electrons at a face may have several states, and no other was sought.", "The slab is bare and stoichiometric. A learned potential (PET-OMat) chose its cut.", "The values leave out spin–orbit coupling.", "The remaining notes are on the crystal's structure and ground state.", "In our tests on oxides, the gap in r²SCAN with a U missed measured ones by 0.5 eV on average, and was about as often too wide as too narrow.", "r²SCAN+U can choose the wrong magnetic order, or give one to a crystal that really has none."], "caution": "Some of these results are doubtful; see the notes after them.", "structure": {"cell": {"a": 5.555, "b": 5.691, "c": 8.011, "alpha": 90.35, "beta": 90.38, "gamma": 91.66}, "sites": [["Ca", "1a", 0, 0, 0], ["Ca", "1a", 0.4909, 0.3951, 0.4963], ["La", "1a", 0.0164, 0.903, 0.4952], ["La", "1a", 0.5282, 0.4922, 0.9955], ["Fe", "1a", 0.0116, 0.4474, 0.2477], ["Fe", "1a", 0.5119, 0.9473, 0.7467], ["Sb", "1a", 0.0128, 0.4461, 0.7458], ["Sb", "1a", 0.5088, 0.9494, 0.245], ["O", "1a", 0.1054, 0.411, 0.9843], ["O", "1a", 0.208, 0.1707, 0.6902], ["O", "1a", 0.2272, 0.1438, 0.2922], ["O", "1a", 0.305, 0.6474, 0.6974], ["O", "1a", 0.3141, 0.6569, 0.2977], ["O", "1a", 0.4106, 0.9192, 0.0079], ["O", "1a", 0.5991, 0.9827, 0.4839], ["O", "1a", 0.7108, 0.2373, 0.1976], ["O", "1a", 0.7257, 0.2396, 0.7941], ["O", "1a", 0.7947, 0.7578, 0.1978], ["O", "1a", 0.8252, 0.7278, 0.8039], ["O", "1a", 0.908, 0.4774, 0.5096]], "relaxed_in": "r²SCAN+U (U = 2.5 eV on Fe)", "starting_structure": "a calculated one from the Materials Project", "slab": {"atoms": 120, "thickness_A": 24.0, "surface_cell": {"a": 7.84, "b": 8.07, "gamma": 88.6}}}, "values": {"mean_surface_energy_J_per_m2": null, "ionisation_energy_eV": null, "electron_affinity_eV": null}, "ground_state": {"method": "r²SCAN+U", "program": "dft", "energy_above_hull_meV_per_atom": 21, "magnetic_order": "antiferromagnetic"}, "notes_on_the_results": {"notes": ["As cut, the slab has an electric field inside, from a polar cut or from charge that passes between its sides, and it wasn't relaxed. Another termination of this face needn't have one. Such a field tilts a slab's levels, and makes its energy depend on its thickness. Its electrons may also have filled other orbitals than the crystal's, which can itself give a field. So its figures are unreliable, and none is given as a value."], "on_the_method": {"known_error": "None applies, since it gives no value."}}, "run_times": {"this_property": ["The learned potential PET-OMat, first guess at the structure, which DFT may not use (40 atoms): 16 s on 4 vCPUs (AMD EPYC).", "The learned potential PET-OMat, screening and relaxations of candidate slabs, 5 runs: from 92 s (at most 96 atoms, 1 face) to 6.5 min (at most 96 atoms, 8 faces) on 16 vCPUs, summing to 19 min.", "r²SCAN+U single point, 22 runs (spin-polarised): from 25 s (40 atoms, 3×3×3 k-mesh) to 33 min (200 atoms, 6 k-points, cell with vacuum) on 16 vCPUs, summing to 2.6 h.", "r²SCAN+U single point, 5 runs (spin-polarised, cell with vacuum): from 15 min (120 atoms, 6 k-points) to 3.4 h (200 atoms, 28 k-points) on 32 vCPUs, summing to 6.7 h.", "r²SCAN+U relaxation in a fixed cell, 9 runs (spin-polarised): from 92 s (40 atoms, 30 k-points, 5 steps) to 27 min (120 atoms, 3 k-points, cell with vacuum, 21 steps) on 16 vCPUs, summing to 80 min.", "r²SCAN+U relaxation in a fixed cell, 2 runs (200 atoms, 6 k-points, spin-polarised, cell with vacuum): 16 min (9 steps) and 22 min (11 steps) on 32 vCPUs (AMD EPYC).", "r²SCAN+U single point with band energies (200 atoms, 8 k-points, bands at 17 k-points, spin-polarised, cell with vacuum): 35 min on 32 vCPUs (Intel Xeon).", "r²SCAN+U single point with band energies, 4 runs (spin-polarised): from 20 s (40 atoms, 16 k-points, bands at 1 k-point) to 71 min (200 atoms, 8 k-points, bands at 17 k-points, cell with vacuum) on 16 vCPUs, summing to 88 min.", "HSE06 single point with band energies (40 atoms, 16 k-points, bands at 1 k-point, spin-polarised): 2.9 min on 32 vCPUs (AMD EPYC).", "PBEsol+U single point, 2 runs (40 atoms, 8 k-points, spin-polarised): 16 to 50 s each on 4 vCPUs.", "PBEsol+U search for the lowest filling of the orbitals (40 atoms, 8 k-points, spin-polarised, light settings): 4.3 min on 4 vCPUs (Intel Xeon Platinum 8175M).", "HSE06 single point with band energies (40 atoms, 16 k-points, bands at 1 k-point, spin-polarised): 13 min on 32 vCPUs (AMD EPYC).", "HSE06 single point, with its SCF unconverged, 4 runs (120 atoms, 3 k-points, spin-polarised, cell with vacuum): 46 to 70 min each on 32 vCPUs (Intel Xeon), summing to 3.9 h.", "r²SCAN+U single point, 2 runs (6 k-points, spin-polarised, cell with vacuum): 39 min (120 atoms) and 2.0 h (200 atoms) on 32 vCPUs (Intel Xeon).", "r²SCAN+U relaxation in a fixed cell, with its SCF unconverged (80 atoms, 4 k-points, spin-polarised, cell with vacuum): 11 min on 16 vCPUs (AMD EPYC).", "r²SCAN+U relaxation in a fixed cell (80 atoms, 4 k-points, spin-polarised, cell with vacuum, 6 steps): 72 min on 32 vCPUs (Intel Xeon).", "r²SCAN+U single point, with its SCF unconverged, 5 runs (120 atoms, spin-polarised, cell with vacuum): from 25 min (6 k-points) to 6.8 h (35 k-points) on 32 vCPUs, summing to 12 h.", "r²SCAN+U single point, out of memory, 2 runs (120 atoms, spin-polarised, cell with vacuum): 7 s (6 k-points) and 58 s (35 k-points) on 32 vCPUs.", "HSE06 single point (80 atoms, 4 k-points, spin-polarised, cell with vacuum): 5.2 h on 32 vCPUs (Intel Xeon).", "Together these used 1157 vCPU-hours.", "These runs were for 8 cuts of its faces together."]}}